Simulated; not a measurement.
{"formula": "Al8SbAs7", "space_group": "F-43m", "property": "second-order optical susceptibility", "method": {"name": "r²SCAN perturbation theory to third order, for the electrons at low frequency with the ions held", "program": "The DFT code, with our own scripts for the figures over directions", "known_error": "In our tests on CdTe, ZnGeP₂, GaAs and ZnO, whose gaps in r²SCAN are under 1.5 eV, the largest entries were 1.2, 1.2, 1.35 and 3.2 times those measured with infrared light (ZnO's by Zu et al., arXiv:2304.14532), and a smaller entry was far rougher."}, "notes": ["The response has local fields but no excitons, and keeps r²SCAN's own gap, which is about 1.4 eV on its k-mesh, though a mesh can miss the band edges.", "d is half of χ⁽²⁾, in Voigt's notation with x, y and z along a, b and c. Symmetry, and Kleinman's at low frequency, gives the entries that aren't listed, and all change sign in the inverted crystal.", "A powder's d is Kurtz and Perry's root mean square over orientations, which ignores phase matching. The largest d is a size, without its sign.", "A direction in square brackets is a lattice vector's.", "The values leave out spin–orbit coupling.", "The remaining notes are on the crystal's structure and ground state.", "The gap in r²SCAN is typically 20 to 30% too narrow, by our tests.", "With spin–orbit coupling a gap in r²SCAN is usually too narrow, so it needn't be nearer the real one than the gap without."], "values": {"powder_d_pm_per_V": 25.5, "largest_d_with_pump_and_harmonic_polarised_alike_pm_per_V": 34.8, "light_polarised_for_that_d": "along [111]", "d_pm_per_V": {"d14": -30.1}, "refractive_index": 2.921, "miller_ratio_pm_per_V": 0.06}, "structure": {"cell": {"a": 11.485}, "sites": [["Al", "16e", 0.13, 0.13, 0.13], ["Al", "16e", 0.6246, 0.6246, 0.6246], ["Sb", "4a", 0, 0, 0], ["As", "4b", 0.5, 0.5, 0.5], ["As", "24g", 0.5004, 0.25, 0.25]], "relaxed_in": "r²SCAN", "starting_structure": "an ordered model of a disordered alloy, made by putting other elements into a structure from the Materials Project or the Crystallography Open Database and relaxing it with the learned potential PET-OMat"}, "ground_state": {"method": "r²SCAN", "program": "dft", "energy_above_hull_meV_per_atom": 20, "magnetic_order": "none"}, "notes_on_the_results": {"notes": ["Miller's ratio is the powder's d over the cube of the mean linear susceptibility. The run bounds its own numerical error at 0.08 pm/V in an entry of d."]}, "run_times": {"this_property": ["r²SCAN DFPT Raman tensors and χ⁽²⁾ with their ground state (16 atoms, 3×3×3 k-mesh, 5×5×5 k-mesh for the density and further k-points of its own for the field's response): 2.3 min on 16 vCPUs (AMD EPYC)."]}}